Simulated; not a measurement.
{"formula": "KScTeSe", "space_group": "R3m", "property": "lattice thermal conductivity", "of": {"temperature_K": 600}, "method": {"name": "the phonons' Boltzmann equation with three-phonon, four-phonon and isotope scattering, and wave-like tunnelling between branches, on forces from r²SCAN+rVV10", "program": "The DFT code, phono3py 4.13 and FourPhonon 1.3, with our own scripts for the force constants", "known_error": "In our test of r²SCAN near 300 K on 7 crystals with such strongly damped phonons, it was typically a factor of 1.4 from the measured value, and mostly too low."}, "notes": ["Te and Se are ordered here on sites with like surroundings, over which a real sample may mix them at random. The conductivity is the ordered model's. Scattering by disorder is left out, so the disordered alloy's may be several times lower, above all where it mixes unlike masses.", "The conductivity is a mean over directions, for the perfect lattice as it is at 0 K, whether or not that survives to this temperature.", "The force constants were fitted to the forces in 150 randomly displaced supercells, with Born charges found by perturbation theory with r²SCAN.", "The strongest bonds set the cubic forces' share, which says little of a loosely held atom.", "The carriers' medians are weighted by the heat that each mode carries, and that of the free path needn't be the product of the other two. These medians follow whichever modes still carry the heat, so more scattering can raise them.", "Branches are counted from the lowest at each wavevector.", "The phonons' mesh has 3,969 wavevectors, and a listed mode's share of the heat is that of all its equivalent wavevectors together. The modes nearest Γ also stand for the longer waves that the mesh misses, so their shares, and those of the lowest frequencies, depend on the mesh.", "Tunnelling between branches is in the conductivity, and is left out of the shares of the heat and of the medians.", "Wavevectors q are in the reciprocal axes of the conventional cell.", "The values leave out spin–orbit coupling.", "The remaining notes are on the crystal's structure and ground state.", "Without spin–orbit coupling, a narrow gap in r²SCAN+rVV10 of a compound of Sb, Te, Hg or Tl can be too wide as well as too narrow.", "With spin–orbit coupling a gap in r²SCAN+rVV10 is usually too narrow, so it needn't be nearer the real one than the gap without."], "caution": "Some of these results are doubtful; see the notes after them.", "values": {"conductivity_W_per_m_K": 1.8, "conductivity_by_axis_W_per_m_K": {"a": 2.1, "b": 2.1, "c": 1.3}, "isotopically_pure_conductivity_W_per_m_K": 1.8, "conductivity_in_100_nm_grains_W_per_m_K": 1.6, "conductivity_by_axis_within_one_100_nm_grain_W_per_m_K": {"a": 1.8, "b": 1.8, "c": 1.1}, "frequency_below_which_heat_is_carried_in_100_nm_grains_cm-1": {"50%": 69, "90%": 147}, "percent_of_heat_by_the_lowest_three_branches_in_100_nm_grains": 71, "lattice_thermal_diffusivity_mm2_per_s": 1.3, "isochoric_heat_capacity_MJ_per_m3_K": 1.43, "heat_carriers": {"median_free_path_nm": 6.2, "median_speed_km_per_s": 1.9, "median_lifetime_ps": 3.4, "percent_of_heat_capacity_that_carries_half_the_heat": 5.9}, "frequency_below_which_heat_is_carried_cm-1": {"50%": 64, "90%": 138}, "percent_of_heat_by_frequency_cm-1": {"0 to 20": 12, "20 to 40": 15, "40 to 60": 19, "60 to 80": 21, "80 to 100": 10, "100 to 120": 9, "120 to 140": 5, "140 to 160": 2, "160 to 180": 1, "180 to 200": 2, "over 200": 4}, "percent_of_heat_by_branch": {"1": 29, "2": 25, "3": 21, "4": 6, "5": 5, "6": 3, "7 to 12": 12}, "modes_that_carry_the_most_heat": [{"branch": 3, "at": "q = (1/21, 0, 0)", "equivalent_wavevectors": 6, "frequency_cm-1": 20, "speed_km_per_s": 4.5, "lifetime_ps": 21, "percent_of_heat": 2.5}, {"branch": 1, "at": "q = (0, 1/21, 1/3)", "equivalent_wavevectors": 6, "frequency_cm-1": 15, "speed_km_per_s": 2.5, "lifetime_ps": 60, "percent_of_heat": 2.1}, {"branch": 2, "at": "q = (1/21, 0, 1/3)", "equivalent_wavevectors": 6, "frequency_cm-1": 15, "speed_km_per_s": 2.5, "lifetime_ps": 51, "percent_of_heat": 1.7}, {"branch": 2, "at": "q = (1/21, 0, 0)", "equivalent_wavevectors": 6, "frequency_cm-1": 11, "speed_km_per_s": 2.7, "lifetime_ps": 38, "percent_of_heat": 1.6}, {"branch": 3, "at": "q = (0, 0, 1/3)", "equivalent_wavevectors": 2, "frequency_cm-1": 19, "speed_km_per_s": 4.0, "lifetime_ps": 25, "percent_of_heat": 0.9}, {"branch": 1, "at": "q = (1/21, 0, 1/3)", "equivalent_wavevectors": 6, "frequency_cm-1": 13, "speed_km_per_s": 2.0, "lifetime_ps": 37, "percent_of_heat": 0.8}, {"branch": 2, "at": "q = (1/21, 1/21, 1/3)", "equivalent_wavevectors": 12, "frequency_cm-1": 23, "speed_km_per_s": 2.9, "lifetime_ps": 11, "percent_of_heat": 0.8}, {"branch": 1, "at": "q = (1/21, 0, 0)", "equivalent_wavevectors": 6, "frequency_cm-1": 11, "speed_km_per_s": 2.6, "lifetime_ps": 19, "percent_of_heat": 0.8}], "heat_capacity_weighted_anharmonic_linewidth_percent_of_frequency": 4.2, "cubic_forces_at_classical_thermal_displacements_percent_of_harmonic": 29, "four_phonon_percent_of_heat_carrying_phonons_scattering": 14, "tunnelling_percent_of_conductivity": 9}, "structure": {"cell": {"a": 4.118, "c": 23.435}, "sites": [["K", "3a", 0, 0, 0], ["Sc", "3a", 0, 0, 0.4884], ["Te", "3a", 0, 0, 0.2277], ["Se", "3a", 0, 0, 0.7616]], "relaxed_in": "r²SCAN+rVV10", "starting_structure": "a calculated one from the Open Quantum Materials Database"}, "ground_state": {"method": "r²SCAN+rVV10", "program": "dft", "energy_above_hull_meV_per_atom": 16, "magnetic_order": "none"}, "notes_on_the_results": {"notes": ["The conductivity would be 19% higher without four-phonon scattering, and 1% lower in the relaxation-time approximation.", "Our own correction for the longest sound waves, which phono3py's mesh samples poorly, gives 5% of the conductivity.", "The grains' walls are taken to scatter every phonon. The conductivity in grains includes 0.16 W/(m K) of tunnelling, which was calculated again with the walls' scattering added to the modes' widths. The values by axis within one grain include tunnelling.", "Tunnelling isn't calculated again for the mean values without four-phonon scattering and with one isotope of each element, but is held at 0.16 W/(m K).", "By the fitted force constants, the lowest optical mode at Γ is 104 cm⁻¹, moving the atoms mostly perpendicular to c, with 57% of its kinetic energy on K and 33% on Te; and the lowest mode of the waves that double the cell, at q = (0, 0, 3/2), is 40 cm⁻¹, moving the atoms mostly perpendicular to c, with 52% of its kinetic energy on Te, 27% on Se and 20% on Sc. A mode can be low because its atoms are heavy, so these shares needn't show which atom is held most loosely.", "At 600 K its phonons are strongly damped. Heat then also shifts their frequencies, which is left out, and can change the value by a third or more.", "A separate calculation of its harmonic spectrum, by frozen waves, found no imaginary mode at its own wavevectors."]}, "run_times": {"this_property": ["Drawing of randomly displaced supercells: 1 s on 4 vCPUs (AMD EPYC).", "r²SCAN+rVV10 single point, 54 runs: from 8 s (24 atoms, 12 k-points) to 26 s (32 atoms, 12 k-points) on 16 vCPUs, summing to 12 min.", "r²SCAN+rVV10 single point, 100 runs: from 12 s (16 atoms, 2×2×2 k-mesh) to 49 s (28 atoms, 8 k-points) on 4 vCPUs (Intel Xeon), summing to 46 min.", "r²SCAN DFPT permittivity and Born charges with their ground state (4 atoms, 196 k-points, further k-points of its own for the field's response): 52 s on 4 vCPUs (Intel Xeon).", "phono3py and FourPhonon, phonon Boltzmann transport with three-phonon scattering and randomly sampled four-phonon processes, after a fit of force constants to given forces (4 atoms, 3,969 three-phonon q-points): 3.0 min on 16 vCPUs (AMD EPYC).", "Together these used 7.0 vCPU-hours."]}}